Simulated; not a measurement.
{"material": "amorphous SiO₂/largely crystalline HfO₂ with an oxide layer of 75% Ca and 25% Ti", "family": "dipole layers between amorphous silica and largely crystalline hafnia", "design": {"dopant": "Ti", "codopant": "Ca", "share": 75}, "added_cations_1e14_per_cm2": {"Ca": 5.44, "Ti": 1.81}, "method": "Learned potentials made this structure. NEP89 quenched the two films, and PET-MAD relaxed them, and then, with every mass set to 25 u, melted the middle of the stack at 5000 K, held it at 3200 K for 4.5 ps, cooled it to 1400 K in 9 ps and then to 100 K, and relaxed it. r²SCAN at 500 eV (PAW, Γ point, dipole correction) then relaxed it for up to 12 steps, towards 0.12 eV/Å. Atoms tagged 0 stayed where the potentials put them, and those tagged 2 moved as one body. The undoped stacks' and crystalline oxides' values were calculated beforehand in the DFT code, with the same PAW files. A threshold shift is the vacuum step of a blank, which is the same stack with a layer of HfO₂, less this stack's.", "check_against_measurements": "This method missed its check: for six elements, differences between mean shifts were 0.32 V off, where 0.25 was allowed and predicting no change gives 0.44. That supports a large change's direction, and not its size. The other quantities are unchecked. No measured shift was compared for Ca. Measured with Ti alone, in other stacks: about +0.25 V for 1 nm of its oxide (Maeng et al., Applied Physics Letters 96, 082905, 2010).", "limits": "There is no silicon channel, gate metal or fixed charge, and the layer was put at the interface by hand. The potentials have no explicit long-range electrostatics. PET-MAD's energies favour large dipoles more than r²SCAN's do, so it probably exaggerates differences between layers. The slab's free faces can set its gap. The melt's height is fixed by an assumed volume for each oxide, which the added thickness mostly repeats.", "note": "This is one small glass. Its step scatters from glass to glass by 0.6 to 1.2 V, depending on the layer, so only the mean of many is a prediction. A state's shares are as the DFT code divides it among the atoms, and another division would give other shares.", "zero_of_the_shifts": "The blank only adds HfO₂ to HfO₂, which should shift nothing, yet its vacuum step lies 0.26 ± 0.05 V from that of the stack with no layer, for an unknown cause. So the zero of these shifts is unsure by about that much, and those from the blank were mostly more negative than the measured ones.", "threshold_shift_of_all_cells_V": {"mean": -0.563, "standard_error": 0.072, "cells": 128, "mean_from_the_stack_with_no_layer": -0.298}, "r2SCAN": {"vacuum_step_hafnia_less_silica_eV": -1.539, "slab_gap_eV": 3.855, "highest_filled_state_shares": {"O": 0.92, "Si": 0.0, "Hf": 0.04, "Ca": 0.02, "Ti": 0.01}, "lowest_empty_state_shares": {"O": 0.25, "Si": 0.0, "Hf": 0.05, "Ca": 0.02, "Ti": 0.68}, "threshold_shift_V": -0.105, "largest_force_left_eV_per_angstrom": 0.071, "dopants": {"Ca": {"effective_coordination_number": 5.15, "oxygen_bond_angstrom": 2.374, "share_of_its_oxygens_on_Si": 0.27, "share_of_its_oxygens_on_Hf": 0.65}, "Ti": {"effective_coordination_number": 3.94, "oxygen_bond_angstrom": 1.84, "share_of_its_oxygens_on_Si": 0.0, "share_of_its_oxygens_on_Hf": 0.62}}, "Si_O_Si_bridges": 47, "oxygens_on_one_Si": 3, "O_O_bonds": 0}, "structure_from_the_learned_potentials": {"cell_angstrom": [10.5, 10.5, 29.0], "elements": "O Si Si O O Si Si O O Si O O Si O O O O O Si O O O O O O O O O Si O O Si O O O Si Si O O O Si O O O Si O O Si O O Si Si Si O Si O O O O Si O O Si Si Si O Si Si O O O O O O Hf O Hf Hf O O O O Hf Hf O Hf O O O O O O Hf Hf O O Hf Hf O O Hf O O Hf Hf O O O O Hf Hf O O Hf O O Hf O O O O O Hf O O Hf O Hf O Hf O O O O Hf O O O Hf O O O O Hf O Ca Ca Ca O O O O O O Ti O Ca Ti Ca O O Ca", "tags": "011101000001011010001111010101010000000011110111101000111001010111011001112211222121221112221211221122122221111211211122121212111222221211221121111111111111111111", "positions_angstrom": [[0.079, 10.281, 7.85], [7.758, 2.852, 11.686], [8.111, 5.631, 10.644], [1.004, 3.777, 10.032], [1.404, 2.57, 7.646], [6.914, 3.458, 9.224], [5.028, 10.358, 7.214], [2.867, 2.865, 5.536], [10.083, 4.404, 7.87], [9.795, 4.608, 6.258], [2.537, 8.238, 8.619], [7.982, 2.598, 10.094], [1.362, 2.436, 6.025], [8.985, 8.544, 11.971], [4.629, 0.671, 11.147], [9.0, 10.304, 5.691], [9.658, 5.949, 10.736], [5.268, 10.115, 8.794], [1.043, 3.939, 8.446], [8.203, 4.44, 5.907], [8.587, 9.203, 9.437], [7.287, 7.053, 10.72], [1.004, 2.158, 12.004], [0.55, 8.853, 10.377], [4.459, 1.349, 6.911], [0.087, 10.428, 12.528], [0.972, 0.906, 5.634], [4.218, 8.404, 10.741], [0.024, 10.211, 6.213], [2.118, 4.41, 12.376], [4.045, 9.175, 6.682], [4.844, 2.368, 11.267], [6.815, 3.069, 7.69], [0.403, 8.743, 5.692], [2.076, 5.134, 8.051], [9.358, 0.05, 8.902], [3.682, 5.298, 8.273], [0.218, 3.483, 5.498], [10.279, 6.094, 5.809], [7.656, 1.917, 5.572], [3.568, 6.876, 10.77], [4.524, 3.454, 12.624], [7.775, 4.494, 11.867], [3.266, 2.637, 10.689], [0.621, 7.326, 6.432], [4.101, 5.667, 9.812], [10.389, 3.394, 15.624], [5.127, 9.81, 10.414], [6.59, 9.501, 11.049], [2.228, 7.192, 6.221], [0.08, 8.922, 11.955], [4.264, 2.882, 6.382], [7.805, 0.562, 6.436], [8.265, 0.832, 7.981], [10.205, 1.267, 11.726], [5.535, 3.142, 9.998], [7.411, 4.991, 9.311], [6.435, 10.212, 6.432], [4.238, 3.925, 7.64], [3.628, 4.756, 12.994], [4.31, 6.599, 7.52], [1.924, 6.797, 10.51], [3.308, 7.849, 7.23], [1.912, 3.211, 11.237], [1.162, 7.756, 9.347], [9.936, 0.895, 10.167], [7.058, 3.302, 6.12], [7.877, 8.56, 10.766], [3.845, 6.288, 12.304], [5.545, 3.432, 5.503], [0.199, 7.421, 8.016], [8.981, 2.08, 12.418], [9.562, 7.197, 19.797], [9.448, 5.617, 17.611], [4.135, 3.728, 21.976], [0.253, 3.731, 23.451], [5.636, 5.528, 19.275], [5.638, 8.907, 19.45], [5.55, 5.483, 21.493], [3.021, 5.478, 21.688], [2.695, 0.227, 23.499], [6.709, 0.286, 15.881], [6.799, 1.977, 23.077], [0.275, 5.42, 19.33], [8.272, 5.479, 21.689], [6.8, 8.977, 23.077], [2.312, 7.815, 16.142], [2.155, 9.342, 18.513], [6.697, 5.922, 17.409], [7.944, 7.227, 23.5], [5.504, 3.731, 23.448], [5.548, 1.981, 21.491], [8.178, 7.384, 18.052], [1.55, 8.976, 23.078], [1.562, 2.063, 17.805], [4.204, 3.816, 19.836], [1.55, 5.477, 23.079], [4.136, 7.228, 21.978], [9.832, 8.838, 17.684], [5.383, 7.156, 15.009], [1.549, 1.977, 23.077], [0.254, 0.231, 23.45], [4.134, 5.42, 17.66], [9.387, 3.728, 21.977], [9.386, 7.23, 21.977], [0.253, 7.233, 23.453], [0.299, 1.982, 21.493], [4.254, 2.27, 17.716], [10.062, 0.216, 19.859], [5.786, 8.951, 15.832], [2.949, 7.526, 17.944], [3.022, 8.977, 21.689], [0.025, 6.249, 14.899], [5.322, 5.371, 15.911], [7.945, 0.227, 23.499], [7.417, 9.342, 18.712], [8.191, 0.058, 17.218], [6.841, 7.123, 19.602], [2.694, 7.225, 23.501], [3.021, 1.98, 21.688], [7.039, 1.461, 18.208], [8.271, 8.979, 21.688], [2.884, 3.68, 18.25], [2.696, 3.727, 23.502], [7.727, 8.403, 16.354], [9.385, 0.229, 21.975], [6.664, 3.855, 19.266], [5.559, 2.1, 19.277], [9.462, 0.352, 15.607], [4.135, 0.229, 21.976], [5.503, 0.232, 23.449], [0.301, 5.483, 21.494], [8.272, 1.979, 21.687], [5.503, 7.231, 23.452], [0.408, 8.882, 19.358], [0.3, 8.981, 21.493], [1.505, 5.081, 17.47], [4.381, 9.875, 14.835], [6.8, 5.477, 23.078], [5.55, 8.981, 21.494], [4.291, 7.278, 19.762], [9.513, 3.725, 19.76], [7.946, 3.727, 23.501], [0.185, 2.114, 19.352], [6.398, 2.12, 12.197], [3.184, 0.291, 17.045], [7.926, 3.574, 17.47], [3.284, 7.987, 14.102], [6.373, 3.768, 15.598], [1.501, 0.443, 15.648], [4.735, 8.757, 17.565], [1.528, 3.778, 19.714], [3.709, 5.005, 14.574], [4.71, 0.219, 19.8], [0.133, 5.104, 16.186], [1.529, 7.018, 19.286], [5.851, 1.846, 14.499], [0.223, 1.562, 16.139], [0.284, 5.901, 12.589], [9.523, 1.714, 17.701], [0.967, 8.071, 12.992], [0.252, 8.843, 15.435]]}, "structure_after_r2SCAN": {"cell_angstrom": [10.5, 10.5, 29.0], "elements": "O Si Si O O Si Si O O Si O O Si O O O O O Si O O O O O O O O O Si O O Si O O O Si Si O O O Si O O O Si O O Si O O Si Si Si O Si O O O O Si O O Si Si Si O Si Si O O O O O O Hf O Hf Hf O O O O Hf Hf O Hf O O O O O O Hf Hf O O Hf Hf O O Hf O O Hf Hf O O O O Hf Hf O O Hf O O Hf O O O O O Hf O O Hf O Hf O Hf O O O O Hf O O O Hf O O O O Hf O Ca Ca Ca O O O O O O Ti O Ca Ti Ca O O Ca", "tags": "011101000001011010001111010101010000000011110111101000111001010111011001112211222121221112221211221122122221111211211122121212111222221211221121111111111111111111", "positions_angstrom": [[0.079, 10.281, 7.85], [7.707, 2.91, 11.676], [8.03, 5.657, 10.595], [0.951, 3.759, 10.027], [1.404, 2.57, 7.646], [6.872, 3.476, 9.21], [5.028, 10.358, 7.214], [2.867, 2.865, 5.536], [10.083, 4.404, 7.87], [9.795, 4.608, 6.258], [2.537, 8.238, 8.619], [7.956, 2.654, 10.087], [1.362, 2.436, 6.025], [8.977, 8.493, 11.91], [4.588, 0.671, 11.135], [9.0, 10.304, 5.691], [9.577, 5.964, 10.61], [5.268, 10.115, 8.794], [1.043, 3.939, 8.446], [8.203, 4.44, 5.907], [8.556, 9.212, 9.422], [7.208, 7.076, 10.695], [1.008, 2.089, 11.981], [0.53, 8.925, 10.292], [4.459, 1.349, 6.911], [-0.072, 10.441, 12.501], [0.972, 0.906, 5.634], [4.174, 8.424, 10.763], [0.024, 10.211, 6.213], [2.059, 4.386, 12.313], [4.045, 9.175, 6.682], [4.805, 2.368, 11.216], [6.815, 3.069, 7.69], [0.403, 8.743, 5.692], [2.076, 5.134, 8.051], [9.358, 0.05, 8.902], [3.682, 5.298, 8.273], [0.218, 3.483, 5.498], [10.279, 6.094, 5.809], [7.656, 1.917, 5.572], [3.526, 6.891, 10.741], [4.471, 3.482, 12.53], [7.692, 4.55, 11.833], [3.225, 2.614, 10.622], [0.621, 7.326, 6.432], [4.074, 5.676, 9.811], [10.47, 3.529, 15.127], [5.107, 9.822, 10.407], [6.563, 9.511, 11.058], [2.228, 7.192, 6.221], [0.04, 8.972, 11.858], [4.264, 2.882, 6.382], [7.805, 0.562, 6.436], [8.265, 0.832, 7.981], [10.141, 1.305, 11.71], [5.484, 3.12, 9.936], [7.302, 5.025, 9.277], [6.435, 10.212, 6.432], [4.238, 3.925, 7.64], [3.549, 4.757, 12.922], [4.31, 6.599, 7.52], [1.877, 6.816, 10.48], [3.308, 7.849, 7.23], [1.876, 3.166, 11.202], [1.146, 7.786, 9.318], [9.898, 0.929, 10.152], [7.058, 3.302, 6.12], [7.838, 8.559, 10.737], [3.758, 6.294, 12.266], [5.545, 3.432, 5.503], [0.199, 7.421, 8.016], [8.962, 2.177, 12.394], [9.47, 7.326, 19.366], [9.4, 5.704, 17.204], [4.007, 3.864, 21.532], [0.125, 3.866, 23.006], [5.548, 5.673, 18.883], [5.55, 9.038, 19.013], [5.422, 5.619, 21.049], [2.892, 5.614, 21.244], [2.566, 0.362, 23.054], [6.744, 0.404, 15.579], [6.67, 2.113, 22.632], [0.198, 5.552, 18.904], [8.144, 5.614, 21.244], [6.671, 9.112, 22.632], [2.272, 8.009, 15.73], [2.094, 9.453, 18.108], [6.669, 6.031, 17.06], [7.816, 7.362, 23.056], [5.376, 3.867, 23.004], [5.419, 2.116, 21.046], [8.106, 7.505, 17.655], [1.422, 9.111, 22.633], [1.529, 2.16, 17.391], [4.079, 3.925, 19.388], [1.421, 5.612, 22.634], [4.008, 7.364, 21.533], [9.773, 8.96, 17.28], [5.311, 7.303, 14.61], [1.421, 2.113, 22.632], [0.125, 0.366, 23.005], [4.089, 5.592, 17.273], [9.258, 3.864, 21.532], [9.257, 7.365, 21.532], [0.124, 7.368, 23.008], [0.17, 2.117, 21.048], [4.235, 2.421, 17.216], [9.94, 0.354, 19.372], [5.811, 9.078, 15.451], [2.877, 7.615, 17.519], [2.894, 9.113, 21.244], [-0.078, 6.414, 14.57], [5.324, 5.529, 15.561], [7.816, 0.362, 23.054], [7.33, 9.445, 18.264], [8.216, 0.23, 16.899], [6.742, 7.274, 19.212], [2.566, 7.36, 23.056], [2.893, 2.115, 21.243], [7.023, 1.594, 17.908], [8.143, 9.114, 21.244], [2.822, 3.808, 17.78], [2.567, 3.863, 23.057], [7.712, 8.453, 15.921], [9.257, 0.364, 21.531], [6.549, 3.99, 18.904], [5.466, 2.229, 18.847], [9.483, 0.453, 15.287], [4.006, 0.364, 21.531], [5.374, 0.368, 23.005], [0.172, 5.618, 21.049], [8.143, 2.115, 21.242], [5.374, 7.367, 23.007], [0.35, 9.007, 18.936], [0.171, 9.117, 21.048], [1.488, 5.266, 17.034], [4.406, 10.134, 14.547], [6.672, 5.612, 22.633], [5.422, 9.117, 21.049], [4.187, 7.42, 19.34], [9.423, 3.86, 19.333], [7.817, 3.862, 23.056], [0.108, 2.258, 18.906], [6.353, 2.146, 12.147], [3.144, 0.374, 16.664], [7.858, 3.736, 17.15], [3.255, 8.312, 13.742], [6.338, 3.907, 15.29], [1.522, 0.618, 15.191], [4.686, 8.833, 17.136], [1.444, 3.918, 19.241], [3.614, 4.948, 14.501], [4.598, 0.355, 19.336], [0.095, 5.214, 15.785], [1.438, 7.147, 18.862], [5.606, 1.93, 14.414], [0.239, 1.709, 15.702], [0.322, 5.973, 12.366], [9.473, 1.964, 17.246], [1.016, 8.166, 12.829], [0.186, 8.956, 15.071]]}, "run_times": ["melt and quench of 2 cells with the learned potential PET-MAD, 64 runs (162 atoms): 3,599 to 6,695 s each on 4 vCPUs (AMD EPYC, Intel Xeon).", "r²SCAN relaxation, 128 runs (162 atoms): 122 to 796 s each on 16 vCPUs (AMD EPYC, Intel Xeon).", "HSE06 single point, 4 runs (162 atoms): 448 to 781 s each on 16 vCPUs (AMD EPYC, Intel Xeon)."]}